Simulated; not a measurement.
{"formula": "Cu2HgO4", "space_group": "I4_1/a", "property": "effective masses", "method": {"name": "r²SCAN without spin–orbit coupling or phonons, as the bare bands' conductivity masses, averaged over each edge's carriers at 300 K", "program": "The DFT code and BoltzTraP2 26.3.1"}, "notes": ["A carrier's mass is the harmonic mean over directions.", "The distance to the next band is the least at one k-point, among the states within 0.1 eV of the edge.", "Spin–orbit coupling on its heavy atoms can change the masses markedly.", "Coordinates of k are in the reciprocal axes of the conventional cell."], "caution": "Some of these results are doubtful; see the notes after them.", "values": {"electron_mass_mₑ": 1.4, "electron_masses_by_direction_mₑ": {"in the ab plane": 1.2, "along c": 2.7}, "electron_density_of_states_mass_mₑ": 2.2, "effective_density_of_conduction_states_at_300_K_per_cm3": 8e+19, "conduction_bottom_at": "near k = (0, 0, 0.5)", "distance_to_the_next_conduction_band_eV": 0.8, "hole_mass_mₑ": 3.9, "hole_masses_by_direction_mₑ": {"in the ab plane": 5.1, "along c": 2.7}, "hole_density_of_states_mass_mₑ": 3.7, "effective_density_of_valence_states_at_300_K_per_cm3": 1.8e+20, "valence_top_at": "Γ", "distance_to_the_next_valence_band_eV": 0.14}, "structure": {"origin_choice": 2, "cell": {"a": 5.762, "c": 9.348}, "sites": [["Cu", "8c", 0, 0, 0], ["Hg", "4b", 0, 0.25, 0.625], ["O", "16f", 0.1367, 0.0211, 0.824]], "relaxed_in": "r²SCAN", "starting_structure": "a calculated one, made by putting other elements into a structure from the Materials Project or the Crystallography Open Database and relaxing it with the learned potential PET-OMat"}, "ground_state": {"method": "r²SCAN", "program": "dft", "energy_above_hull_meV_per_atom": 0, "magnetic_order": "none"}, "notes_on_the_results": {"notes": ["HSE06 puts the conduction bottom at Γ, so the electrons' masses may differ from these.", "The gap of these bands, 0.46 eV, is well under HSE06's with spin–orbit coupling, 1.58, but HSE06 can overstate the gaps of such compounds, so either may be the nearer.", "The remaining notes are on the crystal's structure and ground state.", "Learned potentials relaxed some other structures of this formula and put them higher, and DFT didn't calculate them, so one may still be lower.", "In r²SCAN, a gap as narrow as this crystal's is often half the real one, or less."], "on_the_method": {"known_error": "We have no test on bands as narrow as its holes', whose masses depend strongly on the functional, and whose real carriers often hop as small polarons."}}, "run_times": {"this_property": ["r²SCAN single point with band energies, 2 runs (14 atoms, 144 k-points): 9 s (bands at 1 k-point) and 17 s (bands at 48 k-points) on 4 vCPUs (AMD EPYC).", "r²SCAN single point with band energies, 4 runs (14 atoms, 144 k-points): from 9 s (bands at 275 k-points) to 14 s (bands at 320 k-points) on 16 vCPUs (AMD EPYC), summing to 45 s.", "BoltzTraP2, band interpolation and Boltzmann transport (14 atoms, 6 bands, 447 irreducible k-points): 7 s on 4 vCPUs (Intel Xeon).", "Together these used 14 vCPU-minutes."]}}